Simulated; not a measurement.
{"formula": "La3Ru2Cu4", "space_group": "C2/m", "property": "Bader charges", "method": {"name": "r²SCAN, with Bader's analysis of the density", "program": "our DFT code", "known_error": "In our tests on over 100 crystals, our DFT code's and VASP's mean charges of an element differed by 0.01 e in the median, and by about 0.3 e at most, in perchlorates, where our DFT code's match a calculation with all the electrons."}, "notes": ["A Bader charge is not an oxidation state: in a salt it's usually smaller, and in an alloy it also counts how the atoms share the space.", "Our own script averages the atoms' charges, and gives any maximum of the density on a bond between two like atoms of a non-metal or metalloid to those atoms.", "Electrons between the atoms, as in an electride, count as an atom's unless the density has a maximum there."], "structure": {"cell": {"a": 10.988, "b": 4.222, "c": 8.301, "beta": 103.99}, "sites": [["La", "2a", 0, 0, 0], ["La", "4i", 0.3249, 0, 0.3468], ["Ru", "4i", 0.3906, 0, 0.7265], ["Cu", "4i", 0.0461, 0, 0.3824], ["Cu", "4i", 0.2762, 0, 0.9463]], "relaxed_in": "r²SCAN", "starting_structure": "a calculated one from the Alexandria database"}, "values": {"mean_charges_e": {"La": 1.44, "Ru": -1.11, "Cu": -0.53}, "mean_basin_volumes_Å3": {"La": 22.0, "Ru": 24.3, "Cu": 18.1}}, "ground_state": {"method": "r²SCAN", "program": "our DFT code", "energy_above_hull_meV_per_atom": 72, "magnetic_order": "none"}, "run_times": {"this_property": ["Our DFT code, r²SCAN single point with Bader charges (9 atoms, 480 k-points): 19 s on 16 vCPUs (AMD EPYC)."]}}